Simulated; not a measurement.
{"formula": "BaPdSn2", "space_group": "R-3m", "property": "plasma frequency and Fermi velocity", "method": {"name": "r²SCAN", "program": "The DFT code and BoltzTraP2 26.3.1", "known_error": "In our tests on 28 metals, its plasma frequencies missed the measured ones by 13% in the median and were mostly too high, most of all in the magnets Fe and FeSn, at 1.7 and 2.6 times the measured."}, "notes": ["BoltzTraP2 interpolated the bands from 208 irreducible k-points. The sums over the Fermi surface are at 300 K, without spin–orbit coupling. The plasma frequency is Drude's, unscreened. All electrons are taken to have one mean free path λ, which isn't calculated. Correlations that make electrons heavier are left out."], "structure": {"cell": {"a": 4.579, "c": 19.005}, "sites": [["Ba", "3a", 0, 0, 0], ["Pd", "3b", 0, 0, 0.5], ["Sn", "6c", 0, 0, 0.211]], "relaxed_in": "r²SCAN", "starting_structure": "a calculated one from the Alexandria database"}, "values": {"plasma_frequency_eV": 3.99, "rms_fermi_velocity_1e5_m_per_s": 7.04, "resistivity_times_mean_free_path_1e-16_ohm_m2": 22.7, "lowest_plasma_frequency_eV": 2.8, "highest_plasma_frequency_eV": 4.46, "resistivity_times_mean_free_path_along_best_axis_1e-16_ohm_m2": 18.5, "resistivity_times_mean_free_path_along_worst_axis_1e-16_ohm_m2": 41.1}, "ground_state": {"method": "r²SCAN", "program": "dft", "energy_above_hull_meV_per_atom": 11, "magnetic_order": "none"}, "notes_on_the_results": {"notes": ["The plasma frequency is 4.46 eV in the ab plane and 2.80 along c, with a root mean square of 3.99. On their own k-mesh, these sums have 0.35 states per eV and atom at the Fermi level.", "The resistivity times λ is 18.5 × 10⁻¹⁶ Ω m² in the ab plane and 41.1 along c, with a harmonic mean of 22.7.", "The remaining notes are on the crystal's structure and ground state.", "The crystal lies 11 meV per atom above another structure of this formula, one built by analogy with a form of CaPdSn₂, in space group Cmcm."]}, "run_times": {"this_property": ["r²SCAN single point with band energies, 3 runs (4 atoms, 392 k-points): from 7 s (bands at 80 k-points) to 21 s (bands at 320 k-points) on 4 vCPUs, summing to 42 s.", "BoltzTraP2, band interpolation and Boltzmann transport, 2 runs (4 atoms, 4 bands): 9 s (208 irreducible k-points) and 12 s (80 irreducible k-points) on 4 vCPUs (AMD EPYC).", "Together these used 4.2 vCPU-minutes."]}}